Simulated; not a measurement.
{"material": "amorphous Zn₀.₉Si₀.₁O₁.₁ on GaN", "family": "amorphous insulators on GaN and silicon carbide", "design": {"channel": "GaN", "host": "Zn", "guest": "Si", "share": 0.1, "nitrogen": 0}, "what": "one periodic stack of amorphous Zn₀.₉Si₀.₁O₁.₁ and GaN(0001), with two interfaces", "formula": "Ga120Zn62H18N120O85Si7", "method": "Quenched from the melt with the learned potential PET-MAD, and partly relaxed in r²SCAN with the channel's inner planes held. The barriers use this stack's line-up, HSE06 edges for the channel, and dielectric-dependent PBE0 edges for the vibrating glass. The channel is two mirrored halves, whose backs are capped with hydrogen and face each other across a gap.", "check_against_measurements": {"summary": "Barriers for holes were compared with 18 photoemission values from three groups, mostly of simple oxides on GaN. A change of insulator within one group's values was 0.63 eV off, against 1.03 eV for predicting no change, but among the metal oxides alone it was hardly better than predicting no change. Barriers for electrons failed the same check (1.6 eV off, no better than no change), and oxynitrides, the interface's own dipole and the other properties are unchecked.", "properties": {"barrier for holes": {"bar": "missed, with an error in a change of 0.63 eV, where 0.5 was allowed and predicting no change gives 1.03", "least_change_taken_as_resolved": "0.65 eV"}}, "failed": {"barrier for electrons": "an error in a change of 1.63 eV, against a bar of 0.50 and 1.60 for predicting no change"}}, "known_limit": "Against 12 measured cases on GaN and SiC, ten of this method's conduction edges were within about 0.8 eV, as often high as low. MgO's was about 3 eV too low, and that of an oxide of Al and Ti 1.5 eV too high. So a change in the barrier for electrons between insulators was no better than predicting none.", "caveats": ["By our own rule, a cell is partly crystallised if its cations' strongest Bragg peak is over half a perfect crystal's. Glassy ones have 0.15 to 0.4 of it, and some lie between.", "The hybrid's gaps of these glasses can miss those of real films by about 2 eV either way. Silica's is 9.9 eV against a measured 8.9 (Afanas'ev and Stesmans, 2000), and MgO's barriers on GaN are 2.3 eV for holes and 0.1 for electrons, against a measured 1.2 and 2.8 (Supardan and colleagues, 2019)."], "against_photoemission": "This very pair wasn't compared. In the check's ZnO on GaN, the barrier for holes is 0.71 eV below one group's measured value. This design may miss by another amount.", "quench_ps": 14.4, "partly_crystallised": false, "strongest_bragg_peak_of_the_cations": 0.305, "barriers_ev": {"electrons": 0.163, "holes": 0.43}, "r2scan_gap_at_one_k_point_ev": 1.691, "largest_force_left_ev_angstrom": 0.06, "structure_from_learned_potential": {"lattice_angstrom": [[9.567, 5.524, 0.0], [-9.567, 5.524, 0.0], [0.0, 0.0, 49.076]], "sites_fractional": [["Ga", 0.9994, 0.4964, 0.5721], ["Ga", 0.1679, 0.8323, 0.5702], ["Ga", 0.0042, 0.0022, 0.5711], ["Ga", 0.1718, 0.3346, 0.5706], ["Ga", 0.3326, 0.6636, 0.572], ["Ga", 0.3372, 0.1701, 0.5706], ["Ga", 0.5033, 0.5032, 0.5711], ["Ga", 0.6679, 0.8333, 0.5722], ["Ga", 0.4996, 0.0013, 0.571], ["Ga", 0.6696, 0.3354, 0.5705], ["Ga", 0.8371, 0.6719, 0.573], ["Ga", 0.834, 0.1643, 0.5713], ["N", 0.1662, 0.6631, 0.5589], ["N", 0.3341, 0.0007, 0.5581], ["N", 0.1696, 0.1675, 0.5579], ["N", 0.3369, 0.5022, 0.558], ["N", 0.5, 0.8328, 0.5594], ["N", 0.5034, 0.3367, 0.558], ["N", 0.6711, 0.6696, 0.5589], ["N", 0.8341, 0.9985, 0.5587], ["N", 0.6683, 0.1663, 0.5584], ["N", 0.8373, 0.5048, 0.5592], ["N", 0.0018, 0.8342, 0.5585], ["N", 0.0007, 0.3317, 0.5588], ["Ga", 0.1666, 0.6658, 0.5189], ["Ga", 0.3335, 0.0002, 0.5185], ["Ga", 0.167, 0.1666, 0.5184], ["Ga", 0.334, 0.5005, 0.5185], ["Ga", 0.5, 0.833, 0.5191], ["Ga", 0.5004, 0.3339, 0.5185], ["Ga", 0.6676, 0.6672, 0.519], ["Ga", 0.8333, 0.9996, 0.5189], ["Ga", 0.667, 0.1665, 0.5186], ["Ga", 0.8343, 0.5013, 0.5191], ["Ga", 0.9997, 0.8331, 0.5187], ["Ga", 0.0, 0.3332, 0.5189], ["N", 0.0, 0.5, 0.5058], ["N", 0.1667, 0.8333, 0.5058], ["N", 0.0, 0.0, 0.5058], ["N", 0.1667, 0.3333, 0.5058], ["N", 0.3333, 0.6667, 0.5058], ["N", 0.3333, 0.1667, 0.5058], ["N", 0.5, 0.5, 0.5058], ["N", 0.6667, 0.8333, 0.5058], ["N", 0.5, 0.0, 0.5058], ["N", 0.6667, 0.3333, 0.5058], ["N", 0.8333, 0.6667, 0.5058], ["N", 0.8333, 0.1667, 0.5058], ["Ga", 0.0, 0.5, 0.4659], ["Ga", 0.1667, 0.8333, 0.4659], ["Ga", 0.0, 0.0, 0.4659], ["Ga", 0.1667, 0.3333, 0.4659], ["Ga", 0.3333, 0.6667, 0.4659], ["Ga", 0.3333, 0.1667, 0.4659], ["Ga", 0.5, 0.5, 0.4659], ["Ga", 0.6667, 0.8333, 0.4659], ["Ga", 0.5, 0.0, 0.4659], ["Ga", 0.6667, 0.3333, 0.4659], ["Ga", 0.8333, 0.6667, 0.4659], ["Ga", 0.8333, 0.1667, 0.4659], ["N", 0.1667, 0.6667, 0.4528], ["N", 0.3333, 1.0, 0.4528], ["N", 0.1667, 0.1667, 0.4528], ["N", 0.3333, 0.5, 0.4528], ["N", 0.5, 0.8333, 0.4528], ["N", 0.5, 0.3333, 0.4528], ["N", 0.6667, 0.6667, 0.4528], ["N", 0.8333, 1.0, 0.4528], ["N", 0.6667, 0.1667, 0.4528], ["N", 0.8333, 0.5, 0.4528], ["N", 0.0, 0.8333, 0.4528], ["N", 1.0, 0.3333, 0.4528], ["Ga", 0.1667, 0.6667, 0.4129], ["Ga", 0.3333, 1.0, 0.4129], ["Ga", 0.1667, 0.1667, 0.4129], ["Ga", 0.3333, 0.5, 0.4129], ["Ga", 0.5, 0.8333, 0.4129], ["Ga", 0.5, 0.3333, 0.4129], ["Ga", 0.6667, 0.6667, 0.4129], ["Ga", 0.8333, 1.0, 0.4129], ["Ga", 0.6667, 0.1667, 0.4129], ["Ga", 0.8333, 0.5, 0.4129], ["Ga", 0.0, 0.8333, 0.4129], ["Ga", 1.0, 0.3333, 0.4129], ["N", 0.0, 0.5, 0.3999], ["N", 0.1667, 0.8333, 0.3999], ["N", 0.0, 0.0, 0.3999], ["N", 0.1667, 0.3333, 0.3999], ["N", 0.3333, 0.6667, 0.3999], ["N", 0.3333, 0.1667, 0.3999], ["N", 0.5, 0.5, 0.3999], ["N", 0.6667, 0.8333, 0.3999], ["N", 0.5, 0.0, 0.3999], ["N", 0.6667, 0.3333, 0.3999], ["N", 0.8333, 0.6667, 0.3999], ["N", 0.8333, 0.1667, 0.3999], ["Ga", 0.0, 0.5, 0.36], ["Ga", 0.1667, 0.8333, 0.36], ["Ga", 0.0, 0.0, 0.36], ["Ga", 0.1667, 0.3333, 0.36], ["Ga", 0.3333, 0.6667, 0.36], ["Ga", 0.3333, 0.1667, 0.36], ["Ga", 0.5, 0.5, 0.36], ["Ga", 0.6667, 0.8333, 0.36], ["Ga", 0.5, 0.0, 0.36], ["Ga", 0.6667, 0.3333, 0.36], ["Ga", 0.8333, 0.6667, 0.36], ["Ga", 0.8333, 0.1667, 0.36], ["N", 0.1667, 0.6667, 0.347], ["N", 0.3333, 1.0, 0.347], ["N", 0.1667, 0.1667, 0.347], ["N", 0.3333, 0.5, 0.347], ["N", 0.5, 0.8333, 0.347], ["N", 0.5, 0.3333, 0.347], ["N", 0.6667, 0.6667, 0.347], ["N", 0.8333, 1.0, 0.347], ["N", 0.6667, 0.1667, 0.347], ["N", 0.8333, 0.5, 0.347], ["N", 0.0, 0.8333, 0.347], ["N", 1.0, 0.3333, 0.347], ["H", 0.3333, 1.0, 0.3262], ["H", 0.1667, 0.1667, 0.3262], ["H", 0.3333, 0.5, 0.3262], ["H", 0.5, 0.8333, 0.3262], ["H", 0.6667, 0.6667, 0.3262], ["H", 0.6667, 0.1667, 0.3262], ["H", 0.8333, 0.5, 0.3262], ["H", 0.0, 0.8333, 0.3262], ["H", 1.0, 0.3333, 0.3262], ["Ga", 0.995, 0.5002, 0.9985], ["Ga", 0.1668, 0.8354, 0.0008], ["Ga", 0.9997, 0.0013, 0.0007], ["Ga", 0.1663, 0.3368, 0.0006], ["Ga", 0.3282, 0.6638, 0.0008], ["Ga", 0.3333, 0.1686, 0.0004], ["Ga", 0.4973, 0.501, 0.0004], ["Ga", 0.6662, 0.8327, 0.0026], ["Ga", 0.4959, 0.9948, 0.0002], ["Ga", 0.6633, 0.3319, 0.0025], ["Ga", 0.838, 0.6689, 0.9981], ["Ga", 0.8326, 0.165, 0.0024], ["N", 0.1609, 0.6644, 0.013], ["N", 0.3349, 0.0029, 0.0134], ["N", 0.1658, 0.1683, 0.0127], ["N", 0.3311, 0.4996, 0.0141], ["N", 0.4975, 0.8311, 0.0136], ["N", 0.4973, 0.3339, 0.0139], ["N", 0.6691, 0.6662, 0.0124], ["N", 0.8339, 1.0, 0.0145], ["N", 0.6638, 0.1625, 0.0132], ["N", 0.8314, 0.5, 0.0132], ["N", 0.9994, 0.8361, 0.0131], ["N", 0.9977, 0.335, 0.0127], ["Ga", 0.1656, 0.6659, 0.0527], ["Ga", 0.3337, 0.0005, 0.053], ["Ga", 0.1667, 0.167, 0.0528], ["Ga", 0.3333, 0.5001, 0.0533], ["Ga", 0.4993, 0.833, 0.0532], ["Ga", 0.4993, 0.3335, 0.0533], ["Ga", 0.6676, 0.6659, 0.0526], ["Ga", 0.8339, 1.0, 0.0538], ["Ga", 0.6659, 0.1657, 0.0532], ["Ga", 0.834, 0.5008, 0.0528], ["Ga", 0.9995, 0.8333, 0.0528], ["Ga", 0.0003, 0.3346, 0.0529], ["N", 0.0, 0.5, 0.066], ["N", 0.1667, 0.8333, 0.066], ["N", 0.0, 0.0, 0.066], ["N", 0.1667, 0.3333, 0.066], ["N", 0.3333, 0.6667, 0.066], ["N", 0.3333, 0.1667, 0.066], ["N", 0.5, 0.5, 0.066], ["N", 0.6667, 0.8333, 0.066], ["N", 0.5, 0.0, 0.066], ["N", 0.6667, 0.3333, 0.066], ["N", 0.8333, 0.6667, 0.066], ["N", 0.8333, 0.1667, 0.066], ["Ga", 0.0, 0.5, 0.1058], ["Ga", 0.1667, 0.8333, 0.1058], ["Ga", 0.0, 0.0, 0.1058], ["Ga", 0.1667, 0.3333, 0.1058], ["Ga", 0.3333, 0.6667, 0.1058], ["Ga", 0.3333, 0.1667, 0.1058], ["Ga", 0.5, 0.5, 0.1058], ["Ga", 0.6667, 0.8333, 0.1058], ["Ga", 0.5, 0.0, 0.1058], ["Ga", 0.6667, 0.3333, 0.1058], ["Ga", 0.8333, 0.6667, 0.1058], ["Ga", 0.8333, 0.1667, 0.1058], ["N", 0.1667, 0.6667, 0.1189], ["N", 0.3333, 1.0, 0.1189], ["N", 0.1667, 0.1667, 0.1189], ["N", 0.3333, 0.5, 0.1189], ["N", 0.5, 0.8333, 0.1189], ["N", 0.5, 0.3333, 0.1189], ["N", 0.6667, 0.6667, 0.1189], ["N", 0.8333, 1.0, 0.1189], ["N", 0.6667, 0.1667, 0.1189], ["N", 0.8333, 0.5, 0.1189], ["N", 0.0, 0.8333, 0.1189], ["N", 1.0, 0.3333, 0.1189], ["Ga", 0.1667, 0.6667, 0.1588], ["Ga", 0.3333, 1.0, 0.1588], ["Ga", 0.1667, 0.1667, 0.1588], ["Ga", 0.3333, 0.5, 0.1588], ["Ga", 0.5, 0.8333, 0.1588], ["Ga", 0.5, 0.3333, 0.1588], ["Ga", 0.6667, 0.6667, 0.1588], ["Ga", 0.8333, 1.0, 0.1588], ["Ga", 0.6667, 0.1667, 0.1588], ["Ga", 0.8333, 0.5, 0.1588], ["Ga", 0.0, 0.8333, 0.1588], ["Ga", 1.0, 0.3333, 0.1588], ["N", 0.0, 0.5, 0.1718], ["N", 0.1667, 0.8333, 0.1718], ["N", 0.0, 0.0, 0.1718], ["N", 0.1667, 0.3333, 0.1718], ["N", 0.3333, 0.6667, 0.1718], ["N", 0.3333, 0.1667, 0.1718], ["N", 0.5, 0.5, 0.1718], ["N", 0.6667, 0.8333, 0.1718], ["N", 0.5, 0.0, 0.1718], ["N", 0.6667, 0.3333, 0.1718], ["N", 0.8333, 0.6667, 0.1718], ["N", 0.8333, 0.1667, 0.1718], ["Ga", 0.0, 0.5, 0.2117], ["Ga", 0.1667, 0.8333, 0.2117], ["Ga", 0.0, 0.0, 0.2117], ["Ga", 0.1667, 0.3333, 0.2117], ["Ga", 0.3333, 0.6667, 0.2117], ["Ga", 0.3333, 0.1667, 0.2117], ["Ga", 0.5, 0.5, 0.2117], ["Ga", 0.6667, 0.8333, 0.2117], ["Ga", 0.5, 0.0, 0.2117], ["Ga", 0.6667, 0.3333, 0.2117], ["Ga", 0.8333, 0.6667, 0.2117], ["Ga", 0.8333, 0.1667, 0.2117], ["N", 0.1667, 0.6667, 0.2247], ["N", 0.3333, 1.0, 0.2247], ["N", 0.1667, 0.1667, 0.2247], ["N", 0.3333, 0.5, 0.2247], ["N", 0.5, 0.8333, 0.2247], ["N", 0.5, 0.3333, 0.2247], ["N", 0.6667, 0.6667, 0.2247], ["N", 0.8333, 1.0, 0.2247], ["N", 0.6667, 0.1667, 0.2247], ["N", 0.8333, 0.5, 0.2247], ["N", 0.0, 0.8333, 0.2247], ["N", 1.0, 0.3333, 0.2247], ["H", 0.3333, 1.0, 0.2455], ["H", 0.1667, 0.1667, 0.2455], ["H", 0.3333, 0.5, 0.2455], ["H", 0.5, 0.8333, 0.2455], ["H", 0.6667, 0.6667, 0.2455], ["H", 0.6667, 0.1667, 0.2455], ["H", 0.8333, 0.5, 0.2455], ["H", 0.0, 0.8333, 0.2455], ["H", 1.0, 0.3333, 0.2455], ["Zn", 0.0488, 0.8695, 0.7485], ["Zn", 0.4969, 0.8327, 0.6241], ["Si", 0.8098, 0.4028, 0.8118], ["O", 0.092, 0.2481, 0.7671], ["Zn", 0.4043, 0.6853, 0.6797], ["Zn", 0.6708, 0.1713, 0.6238], ["O", 0.6545, 0.8329, 0.8706], ["O", 0.3875, 0.2403, 0.7737], ["O", 0.8305, 0.1557, 0.6098], ["O", 0.3648, 0.3426, 0.6534], ["O", 0.6533, 0.176, 0.662], ["Zn", 0.1555, 0.3622, 0.8874], ["Zn", 0.4987, 0.0146, 0.6738], ["O", 0.5309, 0.2953, 0.8762], ["Si", 0.6592, 0.4458, 0.8869], ["Zn", 0.3691, 0.0567, 0.8393], ["O", 0.7457, 0.2546, 0.729], ["O", 0.5493, 0.6405, 0.6655], ["O", 0.1417, 0.7268, 0.9082], ["O", 0.1592, 0.3429, 0.9625], ["Zn", 0.8437, 0.9953, 0.6268], ["O", 0.2578, 0.9729, 0.7523], ["O", 0.3266, 0.6583, 0.6106], ["Si", 0.8282, 0.9993, 0.9514], ["Zn", 0.809, 0.8747, 0.8459], ["Si", 0.7729, 0.1495, 0.8316], ["O", 0.2361, 0.5078, 0.6659], ["Zn", 0.7158, 0.7737, 0.6877], ["O", 0.3233, 0.0522, 0.9086], ["O", 0.679, 0.1964, 0.9127], ["O", 0.0086, 0.0056, 0.6087], ["O", 0.6768, 0.3367, 0.6079], ["Zn", 0.3381, 0.5061, 0.9445], ["Zn", 0.2093, 0.3251, 0.676], ["O", 0.4221, 0.8388, 0.6585], ["Zn", 0.4944, 0.8097, 0.9471], ["Zn", 0.0096, 0.3194, 0.6249], ["Zn", 0.2079, 0.8917, 0.8833], ["O", 0.0669, 0.0409, 0.8162], ["Zn", 0.8728, 0.0848, 0.8892], ["O", 0.1065, 0.8025, 0.8505], ["Zn", 0.1618, 0.6636, 0.6257], ["O", 0.1444, 0.2743, 0.852], ["Zn", 0.9696, 0.7226, 0.6849], ["O", 0.6492, 0.3159, 0.9651], ["Zn", 0.2746, 0.861, 0.721], ["Zn", 0.3244, 0.0016, 0.6247], ["Zn", 0.5533, 0.9135, 0.8593], ["O", 0.0265, 0.6496, 0.6552], ["Zn", 0.9595, 0.0831, 0.7883], ["O", 0.3494, 0.1773, 0.6083], ["O", 0.1781, 0.4953, 0.8], ["O", 0.4829, 0.4909, 0.9635], ["Zn", 0.8432, 0.517, 0.628], ["Zn", 0.0243, 0.6084, 0.8603], ["O", 0.6546, 0.5738, 0.7614], ["O", 0.8471, 0.906, 0.6614], ["Zn", 0.9533, 0.0772, 0.6804], ["O", 0.2674, 0.3157, 0.9134], ["Zn", 0.5678, 0.6726, 0.8921], ["Zn", 0.2857, 0.329, 0.764], ["Si", 0.1047, 0.1131, 0.8463], ["Si", 0.8949, 0.3013, 0.715], ["O", 0.9476, 0.9691, 0.7511], ["Zn", 0.3362, 0.2249, 0.8896], ["O", 0.7988, 0.6666, 0.7012], ["Zn", 0.7845, 0.4893, 0.9462], ["Zn", 0.9969, 0.3396, 0.9445], ["O", 0.7224, 0.4867, 0.8104], ["O", 0.9788, 0.2832, 0.9076], ["O", 0.686, 0.8675, 0.9651], ["Zn", 0.0219, 0.853, 0.6283], ["Zn", 0.5134, 0.3472, 0.6254], ["O", 0.5247, 0.12, 0.7625], ["O", 0.1553, 0.5249, 0.8704], ["Zn", 0.8378, 0.318, 0.8896], ["Zn", 0.1812, 0.1691, 0.6292], ["O", 0.3326, 0.6604, 0.964], ["Zn", 0.3247, 0.9984, 0.9451], ["O", 0.9658, 0.0135, 0.8654], ["Zn", 0.5375, 0.6629, 0.7467], ["O", 0.9953, 0.4834, 0.611], ["Zn", 0.2578, 0.6528, 0.8988], ["Zn", 0.1034, 0.8693, 0.8134], ["Zn", 0.6655, 0.6644, 0.6303], ["Zn", 0.0869, 0.3981, 0.8323], ["O", 0.8447, 0.6873, 0.6118], ["O", 0.0992, 0.8557, 0.7096], ["O", 0.1854, 0.9999, 0.6503], ["O", 0.0297, 0.4095, 0.7337], ["O", 0.4526, 0.4746, 0.813], ["O", 0.681, 0.4732, 0.6517], ["Zn", 0.6585, 0.1567, 0.9491], ["O", 0.042, 0.2105, 0.6516], ["Zn", 0.7213, 0.1834, 0.7678], ["Si", 0.3709, 0.0817, 0.7735], ["O", 0.3981, 0.0417, 0.7022], ["Zn", 0.6172, 0.5781, 0.8333], ["Zn", 0.3688, 0.5744, 0.7978], ["O", 0.8034, 0.9742, 0.9201], ["Zn", 0.0547, 0.6933, 0.9433], ["O", 0.5092, 0.513, 0.6088], ["O", 0.8972, 0.153, 0.7114], ["O", 0.875, 0.6699, 0.9616], ["Zn", 0.3386, 0.491, 0.6293], ["Zn", 0.542, 0.1923, 0.7239], ["O", 0.3601, 0.4874, 0.7408], ["Zn", 0.0346, 0.3935, 0.7745], ["O", 0.8513, 0.3752, 0.7814], ["O", 0.6261, 0.8046, 0.7188], ["O", 0.1798, 0.8507, 0.9643], ["O", 0.8289, 0.1461, 0.9631], ["O", 0.9818, 0.0258, 0.9625], ["O", 0.785, 0.1582, 0.8648], ["O", 0.6371, 0.5685, 0.8725], ["O", 0.9212, 0.2027, 0.8171], ["O", 0.9115, 0.3928, 0.6875], ["O", 0.6985, 0.2414, 0.8227], ["Zn", 0.4951, 0.3413, 0.9467], ["Zn", 0.2182, 0.0354, 0.6892], ["O", 0.7667, 0.0372, 0.7722], ["O", 0.6378, 0.4558, 0.9197], ["Zn", 0.7204, 0.3589, 0.6773], ["Zn", 0.2291, 0.5334, 0.7293], ["O", 0.4948, 0.0037, 0.6094], ["O", 0.9431, 0.4693, 0.8318], ["O", 0.4879, 0.7344, 0.7779], ["O", 0.3288, 0.1719, 0.9619], ["Zn", 0.6952, 0.5305, 0.727], ["Zn", 0.0989, 0.5568, 0.6798], ["O", 0.1698, 0.8276, 0.608], ["O", 0.0017, 0.7666, 0.7825], ["O", 0.257, 0.6863, 0.7076], ["O", 0.7373, 0.7628, 0.8148], ["O", 0.6609, 0.9857, 0.8258], ["O", 0.2414, 0.1054, 0.8581], ["O", 0.3215, 0.0096, 0.8035], ["O", 0.9738, 0.4869, 0.96], ["Zn", 0.81, 0.6806, 0.7873], ["Zn", 0.5287, 0.4581, 0.6769], ["Zn", 0.173, 0.1885, 0.9449], ["O", 0.5857, 0.3673, 0.7053], ["Zn", 0.0593, 0.1486, 0.7331], ["Zn", 0.6473, 0.8714, 0.7947], ["O", 0.8186, 0.4773, 0.8819], ["O", 0.1531, 0.1643, 0.6999], ["O", 0.1818, 0.3386, 0.6078], ["O", 0.4935, 0.9849, 0.9613], ["Zn", 0.7722, 0.9541, 0.7378], ["O", 0.4235, 0.9686, 0.8661], ["Zn", 0.5164, 0.1189, 0.8925], ["O", 0.6641, 0.8333, 0.6109], ["O", 0.4265, 0.6678, 0.9149], ["Zn", 0.5454, 0.4166, 0.7869]]}, "structure_after_r2scan": {"lattice_angstrom": [[9.567, 5.524, 0.0], [-9.567, 5.524, 0.0], [0.0, 0.0, 49.076]], "sites_fractional": [["Ga", 0.0003, 0.4965, 0.5724], ["Ga", 0.1686, 0.8326, 0.5705], ["Ga", 0.0055, 0.0025, 0.5711], ["Ga", 0.1728, 0.335, 0.5707], ["Ga", 0.3336, 0.6641, 0.5721], ["Ga", 0.3381, 0.17, 0.5709], ["Ga", 0.5041, 0.5034, 0.5712], ["Ga", 0.6692, 0.8336, 0.5724], ["Ga", 0.5003, 0.0014, 0.5712], ["Ga", 0.6705, 0.3356, 0.5705], ["Ga", 0.8382, 0.672, 0.5731], ["Ga", 0.8349, 0.1645, 0.5715], ["N", 0.1671, 0.6635, 0.5589], ["N", 0.3348, 0.0008, 0.5581], ["N", 0.1709, 0.1681, 0.5579], ["N", 0.3378, 0.5027, 0.558], ["N", 0.5013, 0.8332, 0.5594], ["N", 0.5041, 0.3368, 0.558], ["N", 0.672, 0.67, 0.5589], ["N", 0.8353, 0.9989, 0.5588], ["N", 0.6691, 0.1664, 0.5584], ["N", 0.8384, 0.5051, 0.5591], ["N", 0.0028, 0.8344, 0.5584], ["N", 0.0016, 0.3319, 0.5588], ["Ga", 0.1667, 0.6658, 0.5191], ["Ga", 0.3336, 0.0003, 0.5186], ["Ga", 0.1672, 0.1668, 0.5186], ["Ga", 0.3341, 0.5006, 0.5187], ["Ga", 0.5002, 0.8331, 0.5193], ["Ga", 0.5004, 0.334, 0.5186], ["Ga", 0.6678, 0.6673, 0.5192], ["Ga", 0.8334, 0.9997, 0.519], ["Ga", 0.667, 0.1665, 0.5188], ["Ga", 0.8345, 0.5016, 0.5192], ["Ga", 0.9998, 0.8331, 0.5189], ["Ga", 0.0001, 0.3333, 0.519], ["N", 0.0, 0.5, 0.5058], ["N", 0.1667, 0.8333, 0.5058], ["N", 0.0, 0.0, 0.5058], ["N", 0.1667, 0.3333, 0.5058], ["N", 0.3333, 0.6667, 0.5058], ["N", 0.3333, 0.1667, 0.5058], ["N", 0.5, 0.5, 0.5058], ["N", 0.6667, 0.8333, 0.5058], ["N", 0.5, 0.0, 0.5058], ["N", 0.6667, 0.3333, 0.5058], ["N", 0.8333, 0.6667, 0.5058], ["N", 0.8333, 0.1667, 0.5058], ["Ga", 0.0, 0.5, 0.4659], ["Ga", 0.1667, 0.8333, 0.4659], ["Ga", 0.0, 0.0, 0.4659], ["Ga", 0.1667, 0.3333, 0.4659], ["Ga", 0.3333, 0.6667, 0.4659], ["Ga", 0.3333, 0.1667, 0.4659], ["Ga", 0.5, 0.5, 0.4659], ["Ga", 0.6667, 0.8333, 0.4659], ["Ga", 0.5, 0.0, 0.4659], ["Ga", 0.6667, 0.3333, 0.4659], ["Ga", 0.8333, 0.6667, 0.4659], ["Ga", 0.8333, 0.1667, 0.4659], ["N", 0.1667, 0.6667, 0.4528], ["N", 0.3333, 1.0, 0.4528], ["N", 0.1667, 0.1667, 0.4528], ["N", 0.3333, 0.5, 0.4528], ["N", 0.5, 0.8333, 0.4528], ["N", 0.5, 0.3333, 0.4528], ["N", 0.6667, 0.6667, 0.4528], ["N", 0.8333, 1.0, 0.4528], ["N", 0.6667, 0.1667, 0.4528], ["N", 0.8333, 0.5, 0.4528], ["N", 0.0, 0.8333, 0.4528], ["N", 1.0, 0.3333, 0.4528], ["Ga", 0.1667, 0.6667, 0.4129], ["Ga", 0.3333, 1.0, 0.4129], ["Ga", 0.1667, 0.1667, 0.4129], ["Ga", 0.3333, 0.5, 0.4129], ["Ga", 0.5, 0.8333, 0.4129], ["Ga", 0.5, 0.3333, 0.4129], ["Ga", 0.6667, 0.6667, 0.4129], ["Ga", 0.8333, 1.0, 0.4129], ["Ga", 0.6667, 0.1667, 0.4129], ["Ga", 0.8333, 0.5, 0.4129], ["Ga", 0.0, 0.8333, 0.4129], ["Ga", 1.0, 0.3333, 0.4129], ["N", 0.0, 0.5, 0.3999], ["N", 0.1667, 0.8333, 0.3999], ["N", 0.0, 0.0, 0.3999], ["N", 0.1667, 0.3333, 0.3999], ["N", 0.3333, 0.6667, 0.3999], ["N", 0.3333, 0.1667, 0.3999], ["N", 0.5, 0.5, 0.3999], ["N", 0.6667, 0.8333, 0.3999], ["N", 0.5, 0.0, 0.3999], ["N", 0.6667, 0.3333, 0.3999], ["N", 0.8333, 0.6667, 0.3999], ["N", 0.8333, 0.1667, 0.3999], ["Ga", 0.0, 0.5, 0.36], ["Ga", 0.1667, 0.8333, 0.36], ["Ga", 0.0, 0.0, 0.36], ["Ga", 0.1667, 0.3333, 0.36], ["Ga", 0.3333, 0.6667, 0.36], ["Ga", 0.3333, 0.1667, 0.36], ["Ga", 0.5, 0.5, 0.36], ["Ga", 0.6667, 0.8333, 0.36], ["Ga", 0.5, 0.0, 0.36], ["Ga", 0.6667, 0.3333, 0.36], ["Ga", 0.8333, 0.6667, 0.36], ["Ga", 0.8333, 0.1667, 0.36], ["N", 0.1667, 0.6667, 0.347], ["N", 0.3333, 1.0, 0.347], ["N", 0.1667, 0.1667, 0.347], ["N", 0.3333, 0.5, 0.347], ["N", 0.5, 0.8333, 0.347], ["N", 0.5, 0.3333, 0.347], ["N", 0.6667, 0.6667, 0.347], ["N", 0.8333, 1.0, 0.347], ["N", 0.6667, 0.1667, 0.347], ["N", 0.8333, 0.5, 0.347], ["N", 0.0, 0.8333, 0.347], ["N", 1.0, 0.3333, 0.347], ["H", 0.3333, 1.0, 0.3262], ["H", 0.1667, 0.1667, 0.3262], ["H", 0.3333, 0.5, 0.3262], ["H", 0.5, 0.8333, 0.3262], ["H", 0.6667, 0.6667, 0.3262], ["H", 0.6667, 0.1667, 0.3262], ["H", 0.8333, 0.5, 0.3262], ["H", 0.0, 0.8333, 0.3262], ["H", 1.0, 0.3333, 0.3262], ["Ga", 0.997, 0.5004, 0.9987], ["Ga", 0.1644, 0.8322, 0.001], ["Ga", 0.9971, 1.0, 0.0009], ["Ga", 0.1646, 0.3358, 0.0005], ["Ga", 0.3288, 0.664, 0.0012], ["Ga", 0.3287, 0.1648, 0.0006], ["Ga", 0.4967, 0.4986, 0.9998], ["Ga", 0.6644, 0.8326, 0.0018], ["Ga", 0.4945, 0.9949, 0.9993], ["Ga", 0.6625, 0.3344, 0.0002], ["Ga", 0.8359, 0.6673, 0.9979], ["Ga", 0.8313, 0.1654, 0.0019], ["N", 0.1623, 0.6641, 0.0136], ["N", 0.3328, 0.0005, 0.0132], ["N", 0.1631, 0.1669, 0.013], ["N", 0.3318, 0.498, 0.0138], ["N", 0.498, 0.8329, 0.0136], ["N", 0.4952, 0.3316, 0.0134], ["N", 0.6669, 0.6656, 0.012], ["N", 0.8314, 0.9996, 0.0143], ["N", 0.6627, 0.1646, 0.0122], ["N", 0.8308, 0.4996, 0.0127], ["N", 0.9968, 0.8341, 0.013], ["N", 0.9967, 0.3335, 0.0129], ["Ga", 0.1657, 0.6659, 0.0529], ["Ga", 0.3336, 0.0002, 0.0529], ["Ga", 0.1664, 0.167, 0.0529], ["Ga", 0.3335, 0.4997, 0.0531], ["Ga", 0.4996, 0.8336, 0.0531], ["Ga", 0.4994, 0.3333, 0.0529], ["Ga", 0.6672, 0.666, 0.0523], ["Ga", 0.8334, 1.0, 0.0536], ["Ga", 0.6655, 0.1663, 0.0526], ["Ga", 0.8335, 0.5004, 0.0524], ["Ga", 0.999, 0.8329, 0.0527], ["Ga", 0.0, 0.3343, 0.0528], ["N", 0.0, 0.5, 0.066], ["N", 0.1667, 0.8333, 0.066], ["N", 0.0, 0.0, 0.066], ["N", 0.1667, 0.3333, 0.066], ["N", 0.3333, 0.6667, 0.066], ["N", 0.3333, 0.1667, 0.066], ["N", 0.5, 0.5, 0.066], ["N", 0.6667, 0.8333, 0.066], ["N", 0.5, 0.0, 0.066], ["N", 0.6667, 0.3333, 0.066], ["N", 0.8333, 0.6667, 0.066], ["N", 0.8333, 0.1667, 0.066], ["Ga", 0.0, 0.5, 0.1058], ["Ga", 0.1667, 0.8333, 0.1058], ["Ga", 0.0, 0.0, 0.1058], ["Ga", 0.1667, 0.3333, 0.1058], ["Ga", 0.3333, 0.6667, 0.1058], ["Ga", 0.3333, 0.1667, 0.1058], ["Ga", 0.5, 0.5, 0.1058], ["Ga", 0.6667, 0.8333, 0.1058], ["Ga", 0.5, 0.0, 0.1058], ["Ga", 0.6667, 0.3333, 0.1058], ["Ga", 0.8333, 0.6667, 0.1058], ["Ga", 0.8333, 0.1667, 0.1058], ["N", 0.1667, 0.6667, 0.1189], ["N", 0.3333, 1.0, 0.1189], ["N", 0.1667, 0.1667, 0.1189], ["N", 0.3333, 0.5, 0.1189], ["N", 0.5, 0.8333, 0.1189], ["N", 0.5, 0.3333, 0.1189], ["N", 0.6667, 0.6667, 0.1189], ["N", 0.8333, 1.0, 0.1189], ["N", 0.6667, 0.1667, 0.1189], ["N", 0.8333, 0.5, 0.1189], ["N", 0.0, 0.8333, 0.1189], ["N", 1.0, 0.3333, 0.1189], ["Ga", 0.1667, 0.6667, 0.1588], ["Ga", 0.3333, 1.0, 0.1588], ["Ga", 0.1667, 0.1667, 0.1588], ["Ga", 0.3333, 0.5, 0.1588], ["Ga", 0.5, 0.8333, 0.1588], ["Ga", 0.5, 0.3333, 0.1588], ["Ga", 0.6667, 0.6667, 0.1588], ["Ga", 0.8333, 1.0, 0.1588], ["Ga", 0.6667, 0.1667, 0.1588], ["Ga", 0.8333, 0.5, 0.1588], ["Ga", 0.0, 0.8333, 0.1588], ["Ga", 1.0, 0.3333, 0.1588], ["N", 0.0, 0.5, 0.1718], ["N", 0.1667, 0.8333, 0.1718], ["N", 0.0, 0.0, 0.1718], ["N", 0.1667, 0.3333, 0.1718], ["N", 0.3333, 0.6667, 0.1718], ["N", 0.3333, 0.1667, 0.1718], ["N", 0.5, 0.5, 0.1718], ["N", 0.6667, 0.8333, 0.1718], ["N", 0.5, 0.0, 0.1718], ["N", 0.6667, 0.3333, 0.1718], ["N", 0.8333, 0.6667, 0.1718], ["N", 0.8333, 0.1667, 0.1718], ["Ga", 0.0, 0.5, 0.2117], ["Ga", 0.1667, 0.8333, 0.2117], ["Ga", 0.0, 0.0, 0.2117], ["Ga", 0.1667, 0.3333, 0.2117], ["Ga", 0.3333, 0.6667, 0.2117], ["Ga", 0.3333, 0.1667, 0.2117], ["Ga", 0.5, 0.5, 0.2117], ["Ga", 0.6667, 0.8333, 0.2117], ["Ga", 0.5, 0.0, 0.2117], ["Ga", 0.6667, 0.3333, 0.2117], ["Ga", 0.8333, 0.6667, 0.2117], ["Ga", 0.8333, 0.1667, 0.2117], ["N", 0.1667, 0.6667, 0.2247], ["N", 0.3333, 1.0, 0.2247], ["N", 0.1667, 0.1667, 0.2247], ["N", 0.3333, 0.5, 0.2247], ["N", 0.5, 0.8333, 0.2247], ["N", 0.5, 0.3333, 0.2247], ["N", 0.6667, 0.6667, 0.2247], ["N", 0.8333, 1.0, 0.2247], ["N", 0.6667, 0.1667, 0.2247], ["N", 0.8333, 0.5, 0.2247], ["N", 0.0, 0.8333, 0.2247], ["N", 1.0, 0.3333, 0.2247], ["H", 0.3333, 1.0, 0.2455], ["H", 0.1667, 0.1667, 0.2455], ["H", 0.3333, 0.5, 0.2455], ["H", 0.5, 0.8333, 0.2455], ["H", 0.6667, 0.6667, 0.2455], ["H", 0.6667, 0.1667, 0.2455], ["H", 0.8333, 0.5, 0.2455], ["H", 0.0, 0.8333, 0.2455], ["H", 1.0, 0.3333, 0.2455], ["Zn", 0.0556, 0.8756, 0.7492], ["Zn", 0.5011, 0.8336, 0.6245], ["Si", 0.7974, 0.3962, 0.8112], ["O", 0.0957, 0.2574, 0.7687], ["Zn", 0.4054, 0.6857, 0.68], ["Zn", 0.6724, 0.1722, 0.6239], ["O", 0.622, 0.8116, 0.8695], ["O", 0.3897, 0.2427, 0.7697], ["O", 0.8324, 0.1566, 0.6098], ["O", 0.3667, 0.3432, 0.6532], ["O", 0.6479, 0.1781, 0.6617], ["Zn", 0.1477, 0.3609, 0.8862], ["Zn", 0.4985, 0.0145, 0.6747], ["O", 0.4958, 0.2627, 0.8713], ["Si", 0.6138, 0.4197, 0.8824], ["Zn", 0.3983, 0.1097, 0.8408], ["O", 0.7465, 0.252, 0.7279], ["O", 0.5503, 0.6418, 0.6652], ["O", 0.1459, 0.7385, 0.9097], ["O", 0.1617, 0.3433, 0.9625], ["Zn", 0.8491, 0.9989, 0.6273], ["O", 0.2632, 0.9637, 0.7552], ["O", 0.3295, 0.6599, 0.6104], ["Si", 0.8254, 0.0017, 0.9509], ["Zn", 0.7808, 0.8683, 0.8456], ["Si", 0.7696, 0.1487, 0.8313], ["O", 0.2371, 0.5084, 0.6654], ["Zn", 0.7202, 0.7745, 0.6869], ["O", 0.3184, 0.0467, 0.9092], ["O", 0.6713, 0.1738, 0.9115], ["O", 0.0127, 0.007, 0.6085], ["O", 0.6793, 0.3375, 0.6076], ["Zn", 0.3398, 0.5029, 0.9448], ["Zn", 0.2111, 0.3269, 0.676], ["O", 0.4251, 0.84, 0.6586], ["Zn", 0.4907, 0.8108, 0.9461], ["Zn", 0.0123, 0.3206, 0.6254], ["Zn", 0.2043, 0.8875, 0.8806], ["O", 0.062, 0.0393, 0.8155], ["Zn", 0.8671, 0.0958, 0.8893], ["O", 0.1153, 0.7994, 0.8468], ["Zn", 0.1657, 0.665, 0.6261], ["O", 0.1386, 0.266, 0.8515], ["Zn", 0.984, 0.733, 0.6849], ["O", 0.6396, 0.3241, 0.9627], ["Zn", 0.2804, 0.8615, 0.7227], ["Zn", 0.327, 0.0007, 0.6254], ["Zn", 0.534, 0.905, 0.8578], ["O", 0.0307, 0.6502, 0.6552], ["Zn", 0.9591, 0.082, 0.7873], ["O", 0.3515, 0.1766, 0.6083], ["O", 0.1667, 0.5082, 0.801], ["O", 0.4962, 0.4865, 0.962], ["Zn", 0.847, 0.5187, 0.6286], ["Zn", 0.0686, 0.6157, 0.8487], ["O", 0.6666, 0.5871, 0.7599], ["O", 0.8571, 0.9061, 0.6609], ["Zn", 0.9624, 0.0761, 0.6811], ["O", 0.2452, 0.2992, 0.9131], ["Zn", 0.526, 0.6432, 0.888], ["Zn", 0.2897, 0.3457, 0.7746], ["Si", 0.088, 0.1002, 0.8463], ["Si", 0.8966, 0.3002, 0.7143], ["O", 0.9598, 0.9805, 0.75], ["Zn", 0.3077, 0.2015, 0.8907], ["O", 0.8051, 0.6656, 0.6983], ["Zn", 0.6939, 0.5284, 0.9445], ["Zn", 0.0001, 0.347, 0.9439], ["O", 0.7081, 0.4781, 0.8092], ["O", 0.9738, 0.3005, 0.9064], ["O", 0.6834, 0.8678, 0.964], ["Zn", 0.0234, 0.855, 0.6291], ["Zn", 0.516, 0.3465, 0.6257], ["O", 0.5301, 0.124, 0.7627], ["O", 0.1727, 0.5319, 0.8676], ["Zn", 0.8218, 0.3232, 0.8894], ["Zn", 0.1852, 0.1699, 0.6297], ["O", 0.3435, 0.6589, 0.9649], ["Zn", 0.3043, 0.9746, 0.9445], ["O", 0.9429, 0.0081, 0.8638], ["Zn", 0.5397, 0.6672, 0.7462], ["O", 0.9977, 0.484, 0.6109], ["Zn", 0.2433, 0.6493, 0.8992], ["Zn", 0.122, 0.8865, 0.8119], ["Zn", 0.6681, 0.6633, 0.6305], ["Zn", 0.0807, 0.3802, 0.8302], ["O", 0.8474, 0.6875, 0.6116], ["O", 0.1071, 0.8604, 0.7106], ["O", 0.1891, 0.0006, 0.651], ["O", 0.0293, 0.4114, 0.7332], ["O", 0.4305, 0.4688, 0.8037], ["O", 0.6815, 0.4734, 0.6512], ["Zn", 0.6565, 0.1679, 0.9487], ["O", 0.0433, 0.2079, 0.6514], ["Zn", 0.7242, 0.1821, 0.7668], ["Si", 0.3778, 0.0882, 0.7741], ["O", 0.4008, 0.0433, 0.7033], ["Zn", 0.5869, 0.5642, 0.8279], ["Zn", 0.355, 0.596, 0.7932], ["O", 0.8147, 0.9815, 0.9194], ["Zn", 0.0344, 0.6738, 0.9431], ["O", 0.5109, 0.5131, 0.6087], ["O", 0.9046, 0.1548, 0.7113], ["O", 0.8544, 0.6647, 0.9604], ["Zn", 0.341, 0.4923, 0.6296], ["Zn", 0.543, 0.1983, 0.7246], ["O", 0.3582, 0.4922, 0.7449], ["Zn", 0.0283, 0.396, 0.7742], ["O", 0.8445, 0.3765, 0.7807], ["O", 0.6342, 0.8074, 0.718], ["O", 0.162, 0.8337, 0.9646], ["O", 0.826, 0.1475, 0.9626], ["O", 0.9763, 0.0237, 0.9629], ["O", 0.787, 0.1683, 0.8639], ["O", 0.5805, 0.5326, 0.867], ["O", 0.9159, 0.2011, 0.8158], ["O", 0.9131, 0.39, 0.6864], ["O", 0.6879, 0.232, 0.8211], ["Zn", 0.4618, 0.3035, 0.9448], ["Zn", 0.2256, 0.0399, 0.6901], ["O", 0.769, 0.0366, 0.7711], ["O", 0.5727, 0.4258, 0.9147], ["Zn", 0.7213, 0.3607, 0.6778], ["Zn", 0.2307, 0.5333, 0.7301], ["O", 0.4962, 0.0031, 0.6093], ["O", 0.9269, 0.4543, 0.8322], ["O", 0.4862, 0.7522, 0.7751], ["O", 0.3061, 0.1529, 0.9624], ["Zn", 0.7083, 0.5416, 0.726], ["Zn", 0.1006, 0.557, 0.6805], ["O", 0.1709, 0.8282, 0.6081], ["O", 0.0042, 0.7708, 0.783], ["O", 0.2598, 0.6863, 0.7078], ["O", 0.7197, 0.7533, 0.814], ["O", 0.6652, 0.9816, 0.8266], ["O", 0.2157, 0.0821, 0.8595], ["O", 0.3353, 0.0376, 0.8057], ["O", 0.9916, 0.4949, 0.9612], ["Zn", 0.8139, 0.6878, 0.7884], ["Zn", 0.5304, 0.4592, 0.6769], ["Zn", 0.1544, 0.1778, 0.945], ["O", 0.5898, 0.3732, 0.7056], ["Zn", 0.0788, 0.1673, 0.7343], ["Zn", 0.6467, 0.875, 0.7936], ["O", 0.7727, 0.4581, 0.8806], ["O", 0.1592, 0.1691, 0.7], ["O", 0.1841, 0.3404, 0.6078], ["O", 0.4891, 0.9851, 0.9604], ["Zn", 0.783, 0.9596, 0.7364], ["O", 0.414, 0.9704, 0.8641], ["Zn", 0.5043, 0.1004, 0.8937], ["O", 0.6681, 0.8346, 0.6109], ["O", 0.4103, 0.6548, 0.9149], ["Zn", 0.5529, 0.4171, 0.781]]}, "definitions": "The barrier for holes is the channel's valence edge less the insulator's, and that for electrons is the insulator's conduction edge less the channel's. By our own rule, the glass's valence edge passes over one filled level for every 20 anions, which in oxides usually puts it 0.2 to 0.7 eV under the highest, and with nitrogen can put it further. Its conduction edge passes over up to as many empty levels that are spread over fewer than ten atoms.", "run_times": ["r²SCAN and HSE06 on the channel's crystal (4 atoms): 11 s on 16 vCPUs (Intel Xeon).", "melt, quench and vibrations of the glass with PET-MAD, 6 runs (137 atoms): 2,350 to 3,089 s each on 4 vCPUs (AMD EPYC).", "r²SCAN relaxation of the glass in the DFT code, 6 runs (137 atoms): 147 to 1,502 s each on 16 vCPUs (AMD EPYC, Intel Xeon).", "levels of the glass in the DFT code, once with HSE06 and twice with dielectric-dependent PBE0, 6 runs (137 atoms): 474 to 1,198 s each on 16 vCPUs (AMD EPYC, Intel Xeon).", "melt and quench of the insulator on the channel with PET-MAD, 10 runs (322 atoms): 1,281 to 2,316 s each on 16 vCPUs (AMD EPYC).", "r²SCAN relaxation of the stack in the DFT code, 10 runs (412 atoms): 392 to 889 s each on 16 vCPUs (AMD EPYC, Intel Xeon)."]}